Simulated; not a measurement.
{"formula": "FeIn2S4", "space_group": "I-42m", "property": "magnetic ground state among collinear orders", "method": {"name": "r²SCAN+rVV10", "program": "dft", "known_error": "On insulators without a U in our tests, it told rightly whether a magnet has a net moment or is an antiferromagnet in 124 of 135, missed measured ordered moments by 0.4 μB on average, and gave an order to 9 of 22 that really have none. Its competing phases and elements may have used any of our builds. Put on one zero, their energies agreed within 0.13 meV per atom in nine of ten, but about one magnetic run in fifty ended in another state."}, "notes": ["The moments are spins alone, and a site's is that within a sphere whose radius is about 0.4 of its atom's shortest bond.", "Without a U, the gap in r²SCAN+rVV10 of a compound with moments on an open d shell can be several times too narrow."], "caution": "Some of these results are doubtful; see the notes after them.", "values": {"magnetic_order": "antiferromagnetic", "kind_of_order_is_decided_in_this_method": true, "net_moment_μB_per_formula_unit": 0.0, "site_moments_μB": {"Fe": [3.27, -3.27], "S": [0.05, -0.05]}, "list_of_orders": [{"order": "the ground state's order (spins opposed in half of the Fe–Fe pairs at 5.55 Å and half at 6.73 Å)", "energy_meV_per_magnetic_atom": -8.1}, {"order": "spins opposed in none of the Fe–Fe pairs at 5.55 Å and all at 6.73 Å", "energy_meV_per_magnetic_atom": -5.5}, {"order": "spins opposed in all of the Fe–Fe pairs at 5.55 Å and half at 6.73 Å", "energy_meV_per_magnetic_atom": -2.8}, {"order": "parallel spins", "energy_meV_per_magnetic_atom": 0}]}, "structure": {"cell": {"a": 5.554, "c": 10.929}, "sites": [["Fe", "2a", 0, 0, 0], ["In", "4d", 0, 0.5, 0.25], ["S", "8i", 0.2505, 0.2505, 0.112]], "relaxed_in": "r²SCAN+rVV10", "starting_structure": "a calculated one from the Alexandria database"}, "ground_state": {"method": "r²SCAN+rVV10", "program": "dft", "energy_above_hull_meV_per_atom": 36}, "notes_on_the_results": {"notes": ["By their coarse meshes of k-points, the list's energies can be several meV off.", "Another structure of this formula, one from the Materials Project in space group Fd-3m, lies 28 meV per atom below the crystal.", "Spins are opposed in half of the Fe–Fe pairs at 5.55 Å and in half at 6.73 Å. The spins form alternating (101) layers, 5.0 Å apart.", "This is the lowest state found from five collinear starts. The list's distances and energies, per Fe, are from rougher runs with fewer k-points, on the structure relaxed from parallel spins. With the full k-points, and relaxed only where that promised a gain, this state lies 7.8 meV per Fe below parallel spins. Relaxing this order promised next to no gain, so its structure is the one to which the parallel start relaxed. The list leaves out the state without moments, which lies at +2613."]}}